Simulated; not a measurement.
{"title": "Infrared bands before and after a step. Later ligand exchange, on amorphous InGaZnO₄ with 6.9 OH per nm²: first SiH₂(NEt₂)₂ binds at O–H and loses NEt₂ as HNEt₂; and in this step the grafted group loses NEt₂ as HNEt₂ to another O–H", "sort": "later ligand exchange", "process": "Steps of this sort occur in a precursor's half-cycle of atomic layer deposition. These molecules and this surface are one of many combinations that were calculated for comparison, and need not be a working process.", "equation": "O–H* + O–SiH₂(NEt₂)* → (O)₂SiH₂* + HNEt₂", "notation": "A star marks what is bound to the surface. The atoms before a grafted atom count the surface's hydrogens that its ligands have taken, and it may be bonded to more. NEt₂ is diethylamido.", "surface": "amorphous InGaZnO₄ with 6.9 OH per nm², carrying the product of O–H* + SiH₂(NEt₂)₂ → O–SiH₂(NEt₂)* + HNEt₂. Its Si atom is bonded to one O of the face's own", "molecules": ["SiH₂(NEt₂)₂, bis(diethylamino)silane (BDEAS)", "HNEt₂, diethylamine"], "series": [{"series": "on several surfaces: first SiH₂(NEt₂)₂ binds at X–H and loses NEt₂ as HNEt₂; and in this step the grafted group loses NEt₂ as HNEt₂ to another X–H", "what_changes": "the surface", "here": "amorphous InGaZnO₄ with 6.9 OH per nm²"}, {"series": "on amorphous InGaZnO₄ with 6.9 OH per nm²: first SiH₂L₂ binds at O–H and loses L as HL; and in this step the grafted group loses L as HL to another O–H", "what_changes": "the ligand L", "here": "NEt₂"}, {"series": "on amorphous InGaZnO₄ with 6.9 OH per nm²: SiH₂(NEt₂)₂ loses one NEt₂ after another, the first as it arrives from the gas", "what_changes": "the number of ligands already lost", "here": 1}], "method": {"structures": "The slab was cut from a glass that the learned potential PET-MAD-S 1.6 quenched from the melt, and that r²SCAN+rVV10 relaxed to zero stress. Its lower part is held, and carries three split water molecules. That potential placed the water, and annealed the slab, and r²SCAN+rVV10 then chose among several forms. This is one patch of 1.2 nm² of one glass, whose sites differ from each other and from other patches'. A learned potential (or in a few steps a rule) proposed the step's product, and r²SCAN+rVV10 in our DFT code relaxed it and the surface before the step. Lower forms may exist. The periodic cell is 10.83 by 10.76 Å at 88°, with about 10 Å of vacuum along z. For this record each method relaxed all but the 49 held atoms again, in that same cell, by our quasi-Newton optimiser on VASP's forces, to 0.015 eV/Å unless a doubt says otherwise.", "dft": "Plane-wave PAW DFT in VASP 6.6.1, with a cutoff of 520 eV, the Γ point alone, Gaussian smearing of 0.01 eV, a dipole correction, and no spin unless a note says so. A value is r²SCAN+rVV10's unless it names another method.", "vibrations": "Each method's force constants are from central differences of its forces, at ±0.03 Å, or ±0.015 Å for an H on C, N, O, F or another H. Only the atoms whose positions are listed move: the added and the reacting groups, some other groups whose bond to H the step stretches, shortens or turns, and some of the atoms that hold them. The others are held in place, and atoms that a translation of the slab relates share their constants.", "bands": "A band gathers nearby modes with one assignment, and gives their summed intensity and their mean wavenumber, weighted by the intensities of r²SCAN+rVV10's modes. Another method's modes, and those with every moving H replaced by D, are matched by overlap, and left out where that is poor. Modes under 300 cm⁻¹ aren't given, nor the slab's own, nor most that are dark because like groups move out of phase. A band's coupling is the kinetic energy that the held neighbours would have as free masses, as a share of its own. It's stated from 4%, where the band is less sure, and the band is left out from 8%, or from 30% for a ligand's own motion. Some that are given still lie among the slab's own phonons, and would mix with them.", "assignments": "Our code makes the assignments, by each bond's share of the potential energy and the bends' kinetic energies. Shares are rough for bends, and for bonds in a ring or a bridge, so a name with a share under half is unsure too. “On” lists a group's bonded neighbours, and a dash says nothing of a bond's order. Symmetric and antisymmetric compare a bridge's bonds to like atoms, and otherwise the like bonds of the atom that is named first. A skeletal bend changes the directions of the named atom's bonds to heavy atoms. Its share is scaled down above 1100 cm⁻¹, where such motion is mostly recoil. A group is called hydrogen-bonded if its H points towards a C, N, O or F within 2.2 Å, and weakly so within 2.6 Å. Those limits are 2.3 and 2.9 Å for a heavier chalcogen or halogen, and 1.8 and 2.05 Å for a hydride. A force constant is the Cartesian one between the bond's two atoms, along the bond, and not a valence one.", "intensities": "An intensity is the usual double-harmonic one, per mole of cells, for only the named directions of the field. The normal one is from the slope of the whole cell's dipole, so it includes the slab's screening, and is that for a field in the vacuum. That slope is found from the forces in fields of ±0.1 V/Å in PBEsol, and otherwise from the displacements. The in-plane one sums both directions, from PBEsol's Born charges by perturbation theory, with no dipole correction. These are rough on so few k-points, and what their sum misses zero by is taken off the slab's own heavy atoms.", "anharmonicity": "“With anharmonicity” is an estimate for stretches of H, which takes each bond as a Morse oscillator whose exponent is from DFT's forces at ±0.06 Å, with one exponent for all of a carbon's H. It's rough for hydrogen-bonded groups."}, "known_errors": ["Against 27 measured bands of groups on oxides and nitrides, mostly as powders or films, r²SCAN+rVV10's wavenumbers (with anharmonicity for stretches of H, and otherwise harmonic) are a median 1.5% off, or 27 cm⁻¹, with 11 too high. 25 are within 6%, and the worst is 9% off. Of 24 differences of 20 cm⁻¹ or more between like bands, 19 have the right sign, and their median error is 60%. 2 more measured bands couldn't be matched with a calculated one. 1 hadn't finished, and couldn't turn the verdict. That missed our marks, which were a median of 2.5%, nine in ten within 6%, four signs in five, and differences to 50%.", "Intensities weren't checked on surfaces. In 21 measured bands of 8 small gases, r²SCAN+rVV10's are a median 18% off, and lie between 0.7 and 1.6 times the measured ones, which are themselves unsure by 10 to 20%.", "The former's intensities of over 10 km/mol changed by a median of under 1% (at most 87%).", "The former's intensities of over 10 km/mol changed by a median 3% (at most 25%).", "Wavenumbers are unscaled, and are for this one structure at rest, with its periodic images moving in phase. Overtones, Fermi resonances, line widths, temperature, other conformers and sites, and coupling to groups that are held are all left out."], "before_the_step": {"moving_atoms": "Ga₂SiC₄H₁₇NO₆", "modes_given": "59 of 93", "bands": [{"assignment": "O–H stretch of OH on Ga", "at": "O97", "modes": 1, "harmonic_per_cm": {"r²SCAN+rVV10": 3796, "rev-vdW-DF2": 3662, "PBEsol": 3701}, "with_anharmonicity_per_cm": 3610, "harmonic_with_D_per_cm": 2763, "bond_Å": {"r²SCAN+rVV10": 0.963, "rev-vdW-DF2": 0.974, "PBEsol": 0.973}, "force_constant_eV_per_Å2": 49.8}, {"assignment": "O–H stretch of hydrogen-bonded OH on two Zn", "at": "O61", "share_percent": 55, "mixed_with": "O–H stretch of hydrogen-bonded OH on In and Zn (45%)", "modes": 1, "harmonic_per_cm": {"r²SCAN+rVV10": 3651}, "with_anharmonicity_per_cm": 3449, "harmonic_with_D_per_cm": 2659, "bond_Å": {"r²SCAN+rVV10": 0.971, "rev-vdW-DF2": 0.985, "PBEsol": 0.989}, "force_constant_eV_per_Å2": 45.8, "hydrogen_bond": "2.19 Å from H to O"}, {"assignment": "O–H stretch of hydrogen-bonded OH on In and Zn", "at": "O100", "share_percent": 55, "mixed_with": "O–H stretch of hydrogen-bonded OH on two Zn (45%)", "modes": 1, "harmonic_per_cm": {"r²SCAN+rVV10": 3650}, "with_anharmonicity_per_cm": 3448, "harmonic_with_D_per_cm": 2657, "normal_intensity_km_per_mol": {"r²SCAN+rVV10": 1.4}, "bond_Å": {"r²SCAN+rVV10": 0.97, "rev-vdW-DF2": 0.984, "PBEsol": 0.987}, "force_constant_eV_per_Å2": 46.2, "hydrogen_bond": "2.05 Å from H to O"}, {"assignment": "O–H stretch of hydrogen-bonded OH on Ga and In", "at": "O102", "modes": 1, "harmonic_per_cm": {"r²SCAN+rVV10": 3412, "rev-vdW-DF2": 3257, "PBEsol": 3193}, "with_anharmonicity_per_cm": 3165, "harmonic_with_D_per_cm": 2489, "bond_Å": {"r²SCAN+rVV10": 0.981, "rev-vdW-DF2": 0.994, "PBEsol": 0.999}, "force_constant_eV_per_Å2": 41.0, "hydrogen_bond": "1.84 Å from H to O"}, {"assignment": "O–H stretch of hydrogen-bonded OH on Ga and In", "at": "O76", "modes": 1, "harmonic_per_cm": {"r²SCAN+rVV10": 3249, "rev-vdW-DF2": 3100, "PBEsol": 2989}, "with_anharmonicity_per_cm": 2969, "harmonic_with_D_per_cm": 2371, "bond_Å": {"r²SCAN+rVV10": 0.989, "rev-vdW-DF2": 1.002, "PBEsol": 1.01}, "force_constant_eV_per_Å2": 37.3, "hydrogen_bond": "1.96 Å from H to N"}, {"assignment": "antisymmetric C–H stretch of CH₃ on C", "at": "C108 C112", "modes": 4, "harmonic_per_cm": {"r²SCAN+rVV10": 3096, "rev-vdW-DF2": 3009, "PBEsol": 3032}, "range_per_cm": [3089, 3111], "with_anharmonicity_per_cm": 2968, "harmonic_with_D_per_cm": 2293, "normal_intensity_km_per_mol": {"r²SCAN+rVV10": 40, "rev-vdW-DF2": 37, "PBEsol": 28}, "in_plane_intensity_km_per_mol": {"PBEsol": 44}, "bond_Å": {"r²SCAN+rVV10": 1.093, "rev-vdW-DF2": 1.102, "PBEsol": 1.103}, "force_constant_eV_per_Å2": 29.8}, {"assignment": "antisymmetric C–H stretch of CH₂ on C and N", "at": "C109 C111", "modes": 2, "harmonic_per_cm": {"r²SCAN+rVV10": 3040, "rev-vdW-DF2": 2954, "PBEsol": 2969}, "with_anharmonicity_per_cm": 2910, "harmonic_with_D_per_cm": 2253, "normal_intensity_km_per_mol": {"r²SCAN+rVV10": 1.7, "rev-vdW-DF2": 1.1, "PBEsol": 5.4}, "in_plane_intensity_km_per_mol": {"PBEsol": 18}, "bond_Å": {"r²SCAN+rVV10": 1.096, "rev-vdW-DF2": 1.105, "PBEsol": 1.107}, "force_constant_eV_per_Å2": 28.9}, {"assignment": "symmetric C–H stretch of CH₃ on C", "at": "C108 C112", "modes": 2, "harmonic_per_cm": {"r²SCAN+rVV10": 3017, "rev-vdW-DF2": 2939, "PBEsol": 2951}, "with_anharmonicity_per_cm": 2890, "harmonic_with_D_per_cm": 2167, "normal_intensity_km_per_mol": {"r²SCAN+rVV10": 9.6, "rev-vdW-DF2": 9.3, "PBEsol": 10}, "in_plane_intensity_km_per_mol": {"PBEsol": 19}, "bond_Å": {"r²SCAN+rVV10": 1.093, "rev-vdW-DF2": 1.102, "PBEsol": 1.103}, "force_constant_eV_per_Å2": 29.8}, {"assignment": "symmetric C–H stretch of CH₂ on C and N", "at": "C109 C111", "modes": 2, "harmonic_per_cm": {"r²SCAN+rVV10": 2987, "rev-vdW-DF2": 2906, "PBEsol": 2916}, "range_per_cm": [2984, 3004], "by_field_per_cm": {"normal": 2984, "in_plane": 2993}, "with_anharmonicity_per_cm": 2857, "harmonic_with_D_per_cm": 2177, "normal_intensity_km_per_mol": {"r²SCAN+rVV10": 28, "rev-vdW-DF2": 27, "PBEsol": 41}, "in_plane_intensity_km_per_mol": {"PBEsol": 47}, "bond_Å": {"r²SCAN+rVV10": 1.097, "rev-vdW-DF2": 1.106, "PBEsol": 1.108}, "force_constant_eV_per_Å2": 28.4}, {"assignment": "Si–H stretch of SiH₂ on N and O", "at": "Si105", "modes": 1, "harmonic_per_cm": {"r²SCAN+rVV10": 2195, "rev-vdW-DF2": 2131, "PBEsol": 2134}, "with_anharmonicity_per_cm": 2117, "harmonic_with_D_per_cm": 1579, "normal_intensity_km_per_mol": {"r²SCAN+rVV10": 0.9, "rev-vdW-DF2": 0.9, "PBEsol": 1.0}, "in_plane_intensity_km_per_mol": {"PBEsol": 120}, "bond_Å": {"r²SCAN+rVV10": 1.485, "rev-vdW-DF2": 1.496, "PBEsol": 1.499}, "force_constant_eV_per_Å2": 15.9}, {"assignment": "Si–H stretch of SiH₂ on N and O", "at": "Si105", "modes": 1, "harmonic_per_cm": {"r²SCAN+rVV10": 2127, "rev-vdW-DF2": 2067, "PBEsol": 2052}, "with_anharmonicity_per_cm": 2048, "harmonic_with_D_per_cm": 1527, "normal_intensity_km_per_mol": {"r²SCAN+rVV10": 47, "rev-vdW-DF2": 40, "PBEsol": 39}, "in_plane_intensity_km_per_mol": {"PBEsol": 19}, "bond_Å": {"r²SCAN+rVV10": 1.497, "rev-vdW-DF2": 1.507, "PBEsol": 1.513}, "force_constant_eV_per_Å2": 14.5}, {"assignment": "scissor of CH₂ on C and N", "at": "C109 C111", "share_percent": 62, "mixed_with": "antisymmetric deformation of CH₃ on C (35%)", "modes": 2, "harmonic_per_cm": {"r²SCAN+rVV10": 1492, "rev-vdW-DF2": 1451, "PBEsol": 1425}, "range_per_cm": [1471, 1493], "harmonic_with_D_per_cm": 1084, "normal_intensity_km_per_mol": {"r²SCAN+rVV10": 4.4, "rev-vdW-DF2": 6.9, "PBEsol": 9.2}, "in_plane_intensity_km_per_mol": {"PBEsol": 20}}, {"assignment": "antisymmetric deformation of CH₃ on C", "at": "C108 C112", "share_percent": 77, "mixed_with": "scissor of CH₂ on C and N (19%)", "modes": 4, "harmonic_per_cm": {"r²SCAN+rVV10": 1476, "rev-vdW-DF2": 1433, "PBEsol": 1411}, "range_per_cm": [1464, 1503], "harmonic_with_D_per_cm": 1064, "normal_intensity_km_per_mol": {"r²SCAN+rVV10": 7.1, "rev-vdW-DF2": 4.3, "PBEsol": 5.5}, "in_plane_intensity_km_per_mol": {"PBEsol": 18}}, {"assignment": "wag of CH₂ on C and N", "at": "C109 C111", "share_percent": 63, "mixed_with": "umbrella of CH₃ on C (19%)", "modes": 2, "harmonic_per_cm": {"r²SCAN+rVV10": 1397, "rev-vdW-DF2": 1358, "PBEsol": 1341}, "range_per_cm": [1368, 1399], "harmonic_with_D_per_cm": 1215, "normal_intensity_km_per_mol": {"r²SCAN+rVV10": 8.6, "rev-vdW-DF2": 6.7, "PBEsol": 9.6}, "in_plane_intensity_km_per_mol": {"PBEsol": 30}}, {"assignment": "umbrella of CH₃ on C", "at": "C108 C112", "share_percent": 79, "mixed_with": "wag of CH₂ on C and N (15%)", "modes": 2, "harmonic_per_cm": {"r²SCAN+rVV10": 1391, "rev-vdW-DF2": 1357, "PBEsol": 1335}, "range_per_cm": [1384, 1391], "normal_intensity_km_per_mol": {"r²SCAN+rVV10": 0.7, "rev-vdW-DF2": 1.9, "PBEsol": 1.3}, "in_plane_intensity_km_per_mol": {"PBEsol": 23}}, {"assignment": "twist of CH₂ on C and N", "at": "C109 C111", "share_percent": 53, "mixed_with": "wag of CH₂ on C and N (29%)", "modes": 1, "harmonic_per_cm": {"r²SCAN+rVV10": 1359, "rev-vdW-DF2": 1316, "PBEsol": 1300}, "normal_intensity_km_per_mol": {"r²SCAN+rVV10": 0.1, "rev-vdW-DF2": 0.2, "PBEsol": 0.0}, "in_plane_intensity_km_per_mol": {"PBEsol": 0.4}}, {"assignment": "twist of CH₂ on C and N", "at": "C109 C111", "share_percent": 77, "mixed_with": "rock of CH₃ on C (17%)", "modes": 1, "harmonic_per_cm": {"r²SCAN+rVV10": 1318, "rev-vdW-DF2": 1277, "PBEsol": 1260}, "normal_intensity_km_per_mol": {"r²SCAN+rVV10": 3.0, "rev-vdW-DF2": 3.2, "PBEsol": 3.5}, "in_plane_intensity_km_per_mol": {"PBEsol": 7.1}}, {"assignment": "rock of CH₂ on C and N", "at": "C109 C111", "share_percent": 37, "mixed_with": "rock of CH₃ on C (36%)", "modes": 1, "harmonic_per_cm": {"r²SCAN+rVV10": 1223, "rev-vdW-DF2": 1187, "PBEsol": 1181}, "normal_intensity_km_per_mol": {"r²SCAN+rVV10": 2.7, "rev-vdW-DF2": 1.9, "PBEsol": 1.9}, "in_plane_intensity_km_per_mol": {"PBEsol": 89}}, {"assignment": "antisymmetric N–C stretch of CH₂ on C and N", "at": "C109 C111", "share_percent": 38, "mixed_with": "rock of CH₃ on C (18%)", "modes": 1, "harmonic_per_cm": {"r²SCAN+rVV10": 1179, "rev-vdW-DF2": 1152, "PBEsol": 1165}, "normal_intensity_km_per_mol": {"r²SCAN+rVV10": 15, "rev-vdW-DF2": 5.9, "PBEsol": 1.1}, "in_plane_intensity_km_per_mol": {"PBEsol": 39}, "bond_Å": {"r²SCAN+rVV10": 1.472, "rev-vdW-DF2": 1.478, "PBEsol": 1.47}, "force_constant_eV_per_Å2": 17.4}, {"assignment": "bend of OH on Ga and In", "at": "O76", "share_percent": 60, "modes": 1, "harmonic_per_cm": {"r²SCAN+rVV10": 1164, "rev-vdW-DF2": 1140, "PBEsol": 1156}}, {"assignment": "rock of CH₃ on C", "at": "C108 C112", "share_percent": 45, "mixed_with": "rock of CH₂ on C and N (22%)", "modes": 1, "harmonic_per_cm": {"r²SCAN+rVV10": 1131, "rev-vdW-DF2": 1096, "PBEsol": 1085}, "normal_intensity_km_per_mol": {"r²SCAN+rVV10": 4.0, "rev-vdW-DF2": 3.1, "PBEsol": 1.1}, "in_plane_intensity_km_per_mol": {"PBEsol": 5.2}}, {"assignment": "rock of CH₃ on C", "at": "C108 C112", "share_percent": 53, "mixed_with": "C–C stretch of CH₃ on C (24%)", "modes": 1, "harmonic_per_cm": {"r²SCAN+rVV10": 1095, "rev-vdW-DF2": 1064, "PBEsol": 1063}, "harmonic_with_D_per_cm": 917, "normal_intensity_km_per_mol": {"r²SCAN+rVV10": 0.3, "rev-vdW-DF2": 0.3, "PBEsol": 0.5}, "in_plane_intensity_km_per_mol": {"PBEsol": 0.0}}, {"assignment": "C–C stretch of CH₃ on C", "at": "C108 C112", "share_percent": 48, "mixed_with": "rock of CH₃ on C (18%); antisymmetric N–C stretch of CH₂ on C and N (15%)", "modes": 1, "harmonic_per_cm": {"r²SCAN+rVV10": 1071, "rev-vdW-DF2": 1045, "PBEsol": 1053}, "normal_intensity_km_per_mol": {"r²SCAN+rVV10": 2.0, "rev-vdW-DF2": 1.8, "PBEsol": 0.1}, "in_plane_intensity_km_per_mol": {"PBEsol": 8.3}, "bond_Å": {"r²SCAN+rVV10": 1.521, "rev-vdW-DF2": 1.526, "PBEsol": 1.519}, "force_constant_eV_per_Å2": 18.3}, {"assignment": "symmetric N–C stretch of CH₂ on C and N", "at": "C109 C111", "share_percent": 31, "mixed_with": "C–C stretch of CH₃ on C (19%); rock of CH₃ on C (16%)", "modes": 1, "harmonic_per_cm": {"r²SCAN+rVV10": 1039, "rev-vdW-DF2": 1011, "PBEsol": 1016}, "normal_intensity_km_per_mol": {"r²SCAN+rVV10": 21, "rev-vdW-DF2": 10, "PBEsol": 12}, "in_plane_intensity_km_per_mol": {"PBEsol": 32}, "bond_Å": {"r²SCAN+rVV10": 1.472, "rev-vdW-DF2": 1.478, "PBEsol": 1.47}, "force_constant_eV_per_Å2": 17.3}, {"assignment": "bend of OH on Ga and In", "at": "O102", "share_percent": 79, "modes": 1, "harmonic_per_cm": {"r²SCAN+rVV10": 1033, "rev-vdW-DF2": 1026, "PBEsol": 1045}, "harmonic_with_D_per_cm": 767, "normal_intensity_km_per_mol": {"r²SCAN+rVV10": 1.4, "rev-vdW-DF2": 8.0, "PBEsol": 6.4}}, {"assignment": "Si–O stretch of O on Ga and Si", "at": "O66", "share_percent": 58, "modes": 1, "harmonic_per_cm": {"r²SCAN+rVV10": 976, "rev-vdW-DF2": 936, "PBEsol": 947}, "harmonic_with_D_per_cm": 961, "bond_Å": {"r²SCAN+rVV10": 1.621, "rev-vdW-DF2": 1.639, "PBEsol": 1.633}, "force_constant_eV_per_Å2": 27.9}, {"assignment": "wag of SiH₂ on N and O", "at": "Si105", "share_percent": 48, "mixed_with": "scissor of SiH₂ on N and O (43%)", "modes": 1, "harmonic_per_cm": {"r²SCAN+rVV10": 960, "rev-vdW-DF2": 925, "PBEsol": 909}, "harmonic_with_D_per_cm": 707, "normal_intensity_km_per_mol": {"r²SCAN+rVV10": 0.0, "rev-vdW-DF2": 0.3, "PBEsol": 0.0}}, {"assignment": "C–C stretch of CH₃ on C", "at": "C108 C112", "share_percent": 25, "mixed_with": "wag of SiH₂ on N and O (15%)", "modes": 2, "harmonic_per_cm": {"r²SCAN+rVV10": 937, "rev-vdW-DF2": 904, "PBEsol": 906}, "range_per_cm": [929, 939], "by_field_per_cm": {"normal": 933, "in_plane": 938}, "normal_intensity_km_per_mol": {"r²SCAN+rVV10": 19, "rev-vdW-DF2": 19, "PBEsol": 0.4}, "in_plane_intensity_km_per_mol": {"PBEsol": 410}, "bond_Å": {"r²SCAN+rVV10": 1.521, "rev-vdW-DF2": 1.526, "PBEsol": 1.519}, "force_constant_eV_per_Å2": 18.3}, {"assignment": "scissor of SiH₂ on N and O", "at": "Si105", "share_percent": 17, "mixed_with": "C–C stretch of CH₃ on C (16%)", "modes": 1, "harmonic_per_cm": {"r²SCAN+rVV10": 924, "rev-vdW-DF2": 889}}, {"assignment": "bend of OH on two Zn", "at": "O61", "share_percent": 61, "mixed_with": "bend of OH on Ga (20%)", "modes": 1, "harmonic_per_cm": {"r²SCAN+rVV10": 884, "rev-vdW-DF2": 911, "PBEsol": 930}, "harmonic_with_D_per_cm": 658}, {"assignment": "bend of OH on In and Zn", "at": "O100", "modes": 1, "harmonic_per_cm": {"r²SCAN+rVV10": 880, "rev-vdW-DF2": 892, "PBEsol": 905}, "harmonic_with_D_per_cm": 647, "normal_intensity_km_per_mol": {"r²SCAN+rVV10": 0.0, "rev-vdW-DF2": 0.8, "PBEsol": 0.0}}, {"assignment": "twist of SiH₂ on N and O", "at": "Si105", "share_percent": 74, "modes": 1, "harmonic_per_cm": {"r²SCAN+rVV10": 840, "rev-vdW-DF2": 809, "PBEsol": 797}, "normal_intensity_km_per_mol": {"r²SCAN+rVV10": 0.8, "rev-vdW-DF2": 0.9, "PBEsol": 0.9}}, {"assignment": "bend of OH on Ga", "at": "O97", "share_percent": 74, "mixed_with": "bend of OH on two Zn (24%)", "modes": 1, "harmonic_per_cm": {"r²SCAN+rVV10": 826, "rev-vdW-DF2": 829, "PBEsol": 830}}, {"assignment": "rock of CH₂ on C and N", "at": "C109 C111", "share_percent": 48, "mixed_with": "rock of CH₃ on C (42%)", "modes": 2, "harmonic_per_cm": {"r²SCAN+rVV10": 801, "rev-vdW-DF2": 771, "PBEsol": 762}, "range_per_cm": [791, 808], "harmonic_with_D_per_cm": 595, "normal_intensity_km_per_mol": {"r²SCAN+rVV10": 4.6, "rev-vdW-DF2": 0.7, "PBEsol": 4.1}, "in_plane_intensity_km_per_mol": {"PBEsol": 12}}, {"assignment": "bend of OH on Ga and In", "at": "O76 O102", "share_percent": 71, "mixed_with": "bend of OH on two Zn (18%)", "modes": 2, "harmonic_per_cm": {"r²SCAN+rVV10": 759, "rev-vdW-DF2": 756, "PBEsol": 787}, "range_per_cm": [742, 771], "by_field_per_cm": {"normal": 753, "in_plane": 760}}, {"assignment": "rock of SiH₂ on N and O", "at": "Si105", "share_percent": 56, "modes": 1, "harmonic_per_cm": {"r²SCAN+rVV10": 709, "rev-vdW-DF2": 681, "PBEsol": 671}}, {"assignment": "bend of OH on two Zn", "at": "O61", "share_percent": 59, "mixed_with": "bend of OH on Ga and In (31%)", "modes": 1, "harmonic_per_cm": {"r²SCAN+rVV10": 702, "rev-vdW-DF2": 719, "PBEsol": 732}, "harmonic_with_D_per_cm": 516, "normal_intensity_km_per_mol": {"r²SCAN+rVV10": 1.1, "rev-vdW-DF2": 0.0, "PBEsol": 0.2}}, {"assignment": "symmetric N–C stretch of CH₂ on C and N", "at": "C109 C111", "share_percent": 38, "mixed_with": "N–Si stretch of SiH₂ on N and O (29%); rock of CH₃ on C (17%)", "modes": 1, "harmonic_per_cm": {"r²SCAN+rVV10": 662, "rev-vdW-DF2": 642, "PBEsol": 645}, "normal_intensity_km_per_mol": {"r²SCAN+rVV10": 0.5, "rev-vdW-DF2": 0.3, "PBEsol": 0.0}, "in_plane_intensity_km_per_mol": {"PBEsol": 0.9}, "bond_Å": {"r²SCAN+rVV10": 1.472, "rev-vdW-DF2": 1.478, "PBEsol": 1.47}, "force_constant_eV_per_Å2": 17.3}, {"assignment": "Ga–O stretch of OH on Ga", "at": "O97", "modes": 1, "harmonic_per_cm": {"r²SCAN+rVV10": 621, "rev-vdW-DF2": 584, "PBEsol": 587}, "bond_Å": {"r²SCAN+rVV10": 1.825, "rev-vdW-DF2": 1.841, "PBEsol": 1.832}, "force_constant_eV_per_Å2": 16.2}, {"assignment": "bend of OH on In and Zn", "at": "O100", "coupling_percent": 6, "modes": 1, "harmonic_per_cm": {"r²SCAN+rVV10": 610, "rev-vdW-DF2": 671, "PBEsol": 708}}, {"assignment": "Ga–O stretch of O on Ga and Si", "at": "O66", "share_percent": 59, "modes": 1, "harmonic_per_cm": {"r²SCAN+rVV10": 591, "rev-vdW-DF2": 567, "PBEsol": 566}, "bond_Å": {"r²SCAN+rVV10": 1.807, "rev-vdW-DF2": 1.817, "PBEsol": 1.809}, "force_constant_eV_per_Å2": 16.6}, {"assignment": "skeletal bend at N on two C and Si", "at": "N110", "share_percent": 66, "modes": 1, "harmonic_per_cm": {"r²SCAN+rVV10": 496, "rev-vdW-DF2": 483, "PBEsol": 484}, "harmonic_with_D_per_cm": 445, "normal_intensity_km_per_mol": {"r²SCAN+rVV10": 0.3, "rev-vdW-DF2": 0.8, "PBEsol": 0.2}}, {"assignment": "skeletal bend at SiH₂ on N and O", "at": "Si105", "share_percent": 22, "mixed_with": "skeletal bend at N on two C and Si (22%); N–Si stretch of SiH₂ on N and O (17%)", "modes": 1, "harmonic_per_cm": {"r²SCAN+rVV10": 415, "rev-vdW-DF2": 401, "PBEsol": 397}, "harmonic_with_D_per_cm": 370, "normal_intensity_km_per_mol": {"r²SCAN+rVV10": 0.4, "rev-vdW-DF2": 0.3, "PBEsol": 0.1}}, {"assignment": "skeletal bend at N on two C and Si", "at": "N110", "share_percent": 29, "mixed_with": "torsion of CH₃ on C (22%); skeletal bend at CH₂ on C and N (16%)", "modes": 1, "harmonic_per_cm": {"r²SCAN+rVV10": 309, "rev-vdW-DF2": 301, "PBEsol": 293}, "harmonic_with_D_per_cm": 260, "normal_intensity_km_per_mol": {"r²SCAN+rVV10": 0.1, "rev-vdW-DF2": 0.3, "PBEsol": 0.0}}], "strongest_left_out_for_their_coupling": ["Ga–O stretch of OH on Ga and In", "Zn–O stretch of OH on two Zn", "symmetric Zn–O stretch of OH on two Zn", "In–O stretch of OH on In and Zn", "In–O stretch of OH on Ga and In"]}, "after_the_step": {"moving_atoms": "Ga₂SiH₆O₆", "modes_given": "21 of 45", "bands": [{"assignment": "O–H stretch of OH on two Zn", "at": "O61", "modes": 1, "harmonic_per_cm": {"r²SCAN+rVV10": 3770, "rev-vdW-DF2": 3638, "PBEsol": 3647}, "with_anharmonicity_per_cm": 3579, "harmonic_with_D_per_cm": 2745, "bond_Å": {"r²SCAN+rVV10": 0.964, "rev-vdW-DF2": 0.975, "PBEsol": 0.975}, "force_constant_eV_per_Å2": 49.0}, {"assignment": "O–H stretch of OH on Ga and In", "at": "O76", "modes": 1, "harmonic_per_cm": {"r²SCAN+rVV10": 3767, "rev-vdW-DF2": 3635, "PBEsol": 3666}, "with_anharmonicity_per_cm": 3581, "harmonic_with_D_per_cm": 2742, "bond_Å": {"r²SCAN+rVV10": 0.965, "rev-vdW-DF2": 0.976, "PBEsol": 0.975}, "force_constant_eV_per_Å2": 48.8}, {"assignment": "O–H stretch of weakly hydrogen-bonded OH on In and Zn", "at": "O100", "modes": 1, "harmonic_per_cm": {"r²SCAN+rVV10": 3718, "rev-vdW-DF2": 3532, "PBEsol": 3509}, "with_anharmonicity_per_cm": 3524, "harmonic_with_D_per_cm": 2708, "bond_Å": {"r²SCAN+rVV10": 0.967, "rev-vdW-DF2": 0.981, "PBEsol": 0.983}, "force_constant_eV_per_Å2": 47.9, "hydrogen_bond": "2.27 Å from H to O"}, {"assignment": "O–H stretch of hydrogen-bonded OH on Ga and In", "at": "O102", "modes": 1, "harmonic_per_cm": {"r²SCAN+rVV10": 3317, "rev-vdW-DF2": 3161, "PBEsol": 3049}, "with_anharmonicity_per_cm": 3049, "harmonic_with_D_per_cm": 2421, "bond_Å": {"r²SCAN+rVV10": 0.985, "rev-vdW-DF2": 0.999, "PBEsol": 1.006}, "force_constant_eV_per_Å2": 38.9, "hydrogen_bond": "1.78 Å from H to O"}, {"assignment": "Si–H stretch of SiH₂ on two O", "at": "Si105", "modes": 1, "harmonic_per_cm": {"r²SCAN+rVV10": 2213, "rev-vdW-DF2": 2147, "PBEsol": 2142}, "with_anharmonicity_per_cm": 2135, "harmonic_with_D_per_cm": 1591, "normal_intensity_km_per_mol": {"r²SCAN+rVV10": 110, "rev-vdW-DF2": 96, "PBEsol": 91}, "in_plane_intensity_km_per_mol": {"PBEsol": 4.2}, "bond_Å": {"r²SCAN+rVV10": 1.483, "rev-vdW-DF2": 1.493, "PBEsol": 1.498}, "force_constant_eV_per_Å2": 16.4}, {"assignment": "Si–H stretch of SiH₂ on two O", "at": "Si105", "modes": 1, "harmonic_per_cm": {"r²SCAN+rVV10": 2112, "rev-vdW-DF2": 2043, "PBEsol": 2037}, "with_anharmonicity_per_cm": 2031, "harmonic_with_D_per_cm": 1518, "normal_intensity_km_per_mol": {"r²SCAN+rVV10": 14, "rev-vdW-DF2": 12, "PBEsol": 11}, "in_plane_intensity_km_per_mol": {"PBEsol": 360}, "bond_Å": {"r²SCAN+rVV10": 1.499, "rev-vdW-DF2": 1.51, "PBEsol": 1.515}, "force_constant_eV_per_Å2": 14.5}, {"assignment": "bend of OH on Ga and In", "at": "O102", "modes": 1, "harmonic_per_cm": {"r²SCAN+rVV10": 1074, "rev-vdW-DF2": 1064, "PBEsol": 1094}, "harmonic_with_D_per_cm": 791}, {"assignment": "scissor of SiH₂ on two O", "at": "Si105", "modes": 1, "harmonic_per_cm": {"r²SCAN+rVV10": 996, "rev-vdW-DF2": 961, "PBEsol": 946}, "harmonic_with_D_per_cm": 723}, {"assignment": "antisymmetric Si–O stretch of O on Ga and Si", "at": "O66 O97", "share_percent": 56, "mixed_with": "Ga–O stretch of O on Ga and Si (23%)", "modes": 1, "harmonic_per_cm": {"r²SCAN+rVV10": 979, "rev-vdW-DF2": 939, "PBEsol": 948}, "harmonic_with_D_per_cm": 968, "normal_intensity_km_per_mol": {"r²SCAN+rVV10": 0.3, "rev-vdW-DF2": 0.0, "PBEsol": 3.6}, "bond_Å": {"r²SCAN+rVV10": 1.63, "rev-vdW-DF2": 1.646, "PBEsol": 1.641}, "force_constant_eV_per_Å2": 26.1}, {"assignment": "symmetric Si–O stretch of O on Ga and Si", "at": "O97", "share_percent": 57, "mixed_with": "Ga–O stretch of O on Ga and Si (21%)", "modes": 1, "harmonic_per_cm": {"r²SCAN+rVV10": 957, "rev-vdW-DF2": 917, "PBEsol": 928}, "harmonic_with_D_per_cm": 954, "bond_Å": {"r²SCAN+rVV10": 1.628, "rev-vdW-DF2": 1.643, "PBEsol": 1.639}, "force_constant_eV_per_Å2": 26.5}, {"assignment": "bend of OH on Ga and In", "at": "O76", "share_percent": 71, "modes": 1, "harmonic_per_cm": {"r²SCAN+rVV10": 951, "rev-vdW-DF2": 927, "PBEsol": 924}, "harmonic_with_D_per_cm": 716}, {"assignment": "wag of SiH₂ on two O", "at": "Si105", "share_percent": 54, "mixed_with": "antisymmetric Si–O stretch of O on Ga and Si (27%)", "modes": 1, "harmonic_per_cm": {"r²SCAN+rVV10": 937, "rev-vdW-DF2": 899, "PBEsol": 890}, "normal_intensity_km_per_mol": {"r²SCAN+rVV10": 0.7, "rev-vdW-DF2": 0.1, "PBEsol": 0.1}}, {"assignment": "bend of OH on In and Zn", "at": "O100", "modes": 1, "harmonic_per_cm": {"r²SCAN+rVV10": 840, "rev-vdW-DF2": 857, "PBEsol": 868}, "harmonic_with_D_per_cm": 625, "normal_intensity_km_per_mol": {"r²SCAN+rVV10": 1.0, "rev-vdW-DF2": 0.4, "PBEsol": 0.4}}, {"assignment": "bend of OH on Ga and In", "at": "O102", "modes": 1, "harmonic_per_cm": {"r²SCAN+rVV10": 817, "rev-vdW-DF2": 821, "PBEsol": 857}, "harmonic_with_D_per_cm": 598, "normal_intensity_km_per_mol": {"r²SCAN+rVV10": 0.4, "rev-vdW-DF2": 0.1, "PBEsol": 0.1}}, {"assignment": "bend of OH on two Zn", "at": "O61", "share_percent": 51, "mixed_with": "twist of SiH₂ on two O (33%)", "modes": 1, "harmonic_per_cm": {"r²SCAN+rVV10": 762, "rev-vdW-DF2": 759, "PBEsol": 750}}, {"assignment": "twist of SiH₂ on two O", "at": "Si105", "share_percent": 53, "mixed_with": "bend of OH on two Zn (35%)", "modes": 1, "harmonic_per_cm": {"r²SCAN+rVV10": 742, "rev-vdW-DF2": 713, "PBEsol": 699}, "harmonic_with_D_per_cm": 546}, {"assignment": "rock of SiH₂ on two O", "at": "Si105", "share_percent": 45, "mixed_with": "skeletal bend at SiH₂ on two O (30%)", "modes": 1, "harmonic_per_cm": {"r²SCAN+rVV10": 689, "rev-vdW-DF2": 664, "PBEsol": 659}}, {"assignment": "bend of OH on two Zn", "at": "O61", "modes": 1, "harmonic_per_cm": {"r²SCAN+rVV10": 599, "rev-vdW-DF2": 577, "PBEsol": 594}, "harmonic_with_D_per_cm": 441, "normal_intensity_km_per_mol": {"r²SCAN+rVV10": 0.4, "rev-vdW-DF2": 0.0, "PBEsol": 0.0}}, {"assignment": "Ga–O stretch of O on Ga and Si", "at": "O66 O97", "share_percent": 65, "mixed_with": "Si–O stretch of O on Ga and Si (18%)", "modes": 2, "harmonic_per_cm": {"r²SCAN+rVV10": 544, "rev-vdW-DF2": 520, "PBEsol": 529}, "range_per_cm": [535, 562], "by_field_per_cm": {"normal": 559, "in_plane": 543}, "harmonic_with_D_per_cm": 509, "bond_Å": {"r²SCAN+rVV10": 1.802, "rev-vdW-DF2": 1.812, "PBEsol": 1.801}, "force_constant_eV_per_Å2": 17.2}, {"assignment": "bend of OH on In and Zn", "at": "O100", "share_percent": 52, "mixed_with": "Ga–O stretch of O on Ga and Si (16%)", "coupling_percent": 7, "modes": 1, "harmonic_per_cm": {"r²SCAN+rVV10": 537, "rev-vdW-DF2": 590, "PBEsol": 616}}], "strongest_left_out_for_their_coupling": ["In–O stretch of OH on Ga and In", "Ga–O stretch of OH on Ga and In", "In–O stretch of OH on In and Zn", "bend of OH on Ga and In", "antisymmetric Zn–O stretch of OH on two Zn", "symmetric Zn–O stretch of OH on two Zn"], "positions_Å": "O61 2.88 8.67 14.48; O66 -3.82 6.33 16.21; O76 3.91 13.96 15.04; Ga81 -2.38 6.43 15.15; Ga83 -3.73 9.18 14.29; O97 -4.37 8.99 15.98; H98 3.28 8.66 15.35; O100 1.69 11.42 15.77; H101 0.95 11.18 16.34; O102 1.29 6.61 13.58; H103 1.84 7.30 14.02; H104 3.97 14.73 15.61; Si105 -4.78 7.57 16.67; H106 -6.18 7.21 16.29; H107 -4.71 7.74 18.14"}, "difference_spectrum": {"about": "r²SCAN+rVV10's harmonic spectrum of the moving groups alone, after the step less before, for a field along the normal, with Gaussian lines 20 cm⁻¹ wide at half height. These are its largest peaks above 1110 cm⁻¹ that come from the bands given, each as the km/mol of one line of the same height. A band that only shifts makes a loss beside a gain, though one of the two can be too low or too weak to be listed. Gases aren't included. Nor are any groups that were held, whose intensities can change by as much or more, as an adsorbate screens or turns them.", "peaks": [{"per_cm": 3769, "mostly": "O–H stretch of OH on two Zn"}, {"per_cm": 3651, "mostly": "O–H stretch of hydrogen-bonded OH on two Zn"}, {"per_cm": 3412, "mostly": "O–H stretch of hydrogen-bonded OH on Ga and In"}, {"per_cm": 3317, "mostly": "O–H stretch of hydrogen-bonded OH on Ga and In"}, {"per_cm": 3249, "mostly": "O–H stretch of hydrogen-bonded OH on Ga and In"}, {"per_cm": 3094, "mostly": "antisymmetric C–H stretch of CH₃ on C"}, {"per_cm": 3019, "loss": 9.7, "mostly": "symmetric C–H stretch of CH₃ on C"}, {"per_cm": 2984, "mostly": "symmetric C–H stretch of CH₂ on C and N"}, {"per_cm": 2213, "mostly": "Si–H stretch of SiH₂ on two O"}, {"per_cm": 2128, "loss": 44, "mostly": "Si–H stretch of SiH₂ on N and O"}, {"per_cm": 2107, "gain": 9.3, "mostly": "Si–H stretch of SiH₂ on two O"}, {"per_cm": 1178, "mostly": "antisymmetric N–C stretch of CH₂ on C and N"}], "held_groups": "By PBEsol's forces in fields of ±0.1 V/Å, and with each bond as a local mode, the held bonds' stretches' summed normal intensity goes from 23 to 42 km/mol for 2 O–H."}, "notes": ["One torsion of CH₃ on C before the step is left out, for its numerical noise."], "run_times": ["r²SCAN+rVV10 relaxation in VASP, after a rough warm-up in PBEsol, 2 runs (106 to 122 atoms): 2,225 to 3,711 s each on 32 vCPUs (AMD EPYC, Intel Xeon).", "r²SCAN+rVV10 force constants and dipole derivatives by finite differences in VASP, after a rough warm-up in PBEsol, 17 runs (106 to 122 atoms): 3,013 to 12,645 s each on 32 vCPUs (AMD EPYC, Intel Xeon).", "rev-vdW-DF2 relaxation in VASP, after a rough warm-up in PBEsol, 2 runs (106 to 122 atoms): 3,313 to 4,022 s each on 16 vCPUs (AMD EPYC, Intel Xeon).", "rev-vdW-DF2 force constants and dipole derivatives by finite differences in VASP, after a rough warm-up in PBEsol, 13 runs (106 to 122 atoms): 2,192 to 11,925 s each on 16 vCPUs (AMD EPYC, Intel Xeon).", "PBEsol relaxation in VASP, after a rough warm-up in PBEsol, 2 runs (106 to 122 atoms): 1,831 to 2,556 s each on 16 vCPUs (AMD EPYC, Intel Xeon).", "PBEsol force constants and dipole derivatives by finite differences in VASP, after a rough warm-up in PBEsol, 13 runs (106 to 122 atoms): 1,200 to 7,910 s each on 16 vCPUs (AMD EPYC, Intel Xeon).", "PBEsol Born charges by perturbation theory in VASP, after a rough warm-up in PBEsol, 2 runs (106 to 122 atoms): 4,834 to 5,861 s each on 16 vCPUs (AMD EPYC, Intel Xeon).", "PBEsol forces in two fields along the normal in VASP, after a rough warm-up in PBEsol, 2 runs (106 to 122 atoms): 795 to 816 s each on 16 vCPUs (AMD EPYC, Intel Xeon)."]}